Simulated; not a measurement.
{"series": "Guests on Al's site in MgAl2O4 (Fd-3m)", "what_changes": "the guest", "about": "These values are gathered from the members' own records, and the series may have further members that aren't given here. A pair of members is compared in the methods that have both. The methods disagree on it if two put it in opposite orders, each by more than any stated margin, and it's otherwise too close to tell if one is within that margin. Signs are counted likewise. A percentage is null where the mean size is within the margin. Agreement between methods doesn't show that they're right.", "quantities": [{"quantity": "the donor level, at which it stops being positive, in eV below the conduction-band bottom", "methods_and_checks": ["Each member is one guest atom in a supercell at one k-point, corrected for the cell's size, and usually by a larger cell in r²SCAN, which in narrow gaps has four. With VASP its structures were searched for in PBEsol and relaxed in r²SCAN, with rVV10 where that is named. The hybrids HSE06 and DD-RSH-CAM, in our DFT code, start mainly from those and from each other's, and r²SCAN's levels are set against HSE06's band edges, so the three aren't independent. Spin–orbit coupling is left out. Where an element has several sites, members may be on different ones. A value that isn't settled is left out, and the members' own records have further doubts. On 104 measured levels r²SCAN was 14% of the gap off on average, which passed our mark. It missed on 3d metals on a site and in Ge. On 105 measured levels HSE06 was 13% of the gap off on average, which passed our mark. It missed on 3d metals on a site, on interstitials and in Ge. On 98 measured levels DD-RSH-CAM was 16% of the gap off on average, which passed our mark. It missed on 3d metals on a site, on interstitials, in Ge, on single acceptors, on interstitial hydrogen and on 3d metals. The tests of the method as it's run here weren't blind: the calculation, and our rules for which values count, were refined after results on those cases had been seen, though nothing was fitted to them. In earlier blind tests against measurement, all three passed our mark on hydrogen and missed it on single donors, and r²SCAN passed it on 3d metals and missed it on single acceptors. A level in the gap is never negative, so the tally of signs says nothing here."], "members": [{"member": "Li", "note": "None is counted, though there may be one, in r²SCAN.", "HSE06": 6.41, "DD-RSH-CAM": 7.21}, {"member": "Be", "note": "None is counted, though there may be one, in r²SCAN.", "HSE06": 6.19, "DD-RSH-CAM": 6.59}, {"member": "B", "note": "It rests on a trapped carrier's orbital in r²SCAN.", "r²SCAN": 5.12, "HSE06": 6.07, "DD-RSH-CAM": 6.46}, {"member": "C", "r²SCAN": 3.17, "HSE06": 2.88, "DD-RSH-CAM": 3.32}, {"member": "Na", "note": "None is counted, though there may be one, in r²SCAN. In HSE06 and DD-RSH-CAM a state came from a start with a further trapped hole, which r²SCAN wasn't given.", "HSE06": 6.73, "DD-RSH-CAM": 7.21}, {"member": "Si", "note": "It is (+1/−1) in DD-RSH-CAM. It isn't settled in r²SCAN and HSE06.", "DD-RSH-CAM": 0.83}, {"member": "P", "note": "It is (+2/0) in each method.", "r²SCAN": 2.54, "HSE06": 2.51, "DD-RSH-CAM": 3.13}, {"member": "K", "note": "None is counted, though there may be one, in r²SCAN.", "HSE06": 6.39, "DD-RSH-CAM": 6.88}, {"member": "Ca", "note": "None is counted, though there may be one, in r²SCAN.", "HSE06": 6.83, "DD-RSH-CAM": 7.33}, {"member": "Sc", "note": "None was found in r²SCAN. It isn't settled in HSE06 and DD-RSH-CAM."}, {"member": "Ti", "r²SCAN": 2.85, "HSE06": 3.21, "DD-RSH-CAM": 4.26}, {"member": "V", "r²SCAN": 4.11, "HSE06": 4.45, "DD-RSH-CAM": 5.78}, {"member": "Cr", "note": "It has no larger supercell.", "r²SCAN": 5.31, "HSE06": 5.7, "DD-RSH-CAM": 7.21}, {"member": "Mn", "note": "It isn't settled in DD-RSH-CAM.", "r²SCAN": 3.81, "HSE06": 4.35}, {"member": "Fe", "r²SCAN": 5.01, "HSE06": 5.66, "DD-RSH-CAM": 7.78}, {"member": "Ni", "r²SCAN": 4.86, "HSE06": 5.4, "DD-RSH-CAM": 7.8}, {"member": "Cu", "r²SCAN": 5.99, "HSE06": 6.56, "DD-RSH-CAM": 7.78}, {"member": "Zn", "note": "It is (+1/−1) in DD-RSH-CAM. None is counted, though there may be one, in r²SCAN.", "HSE06": 6.44, "DD-RSH-CAM": 6.92}, {"member": "Ga", "note": "None was found in r²SCAN. It isn't settled in HSE06 and DD-RSH-CAM."}, {"member": "Ge", "note": "It is (+1/−1) in each method.", "r²SCAN": 1.72, "HSE06": 1.7, "DD-RSH-CAM": 2.07}, {"member": "As", "note": "It is (+2/0) in each method.", "r²SCAN": 3.6, "HSE06": 3.51, "DD-RSH-CAM": 3.83}, {"member": "Sr", "note": "None is counted, though there may be one, in r²SCAN.", "HSE06": 6.66, "DD-RSH-CAM": 7.07}, {"member": "Y", "note": "It rests on a trapped carrier's orbital in r²SCAN. It isn't settled in HSE06.", "r²SCAN": 6.35, "DD-RSH-CAM": 7.77}, {"member": "Zr", "r²SCAN": 1.38, "HSE06": 1.45, "DD-RSH-CAM": 2.11}, {"member": "Nb", "r²SCAN": 2.58, "HSE06": 2.67, "DD-RSH-CAM": 3.42}, {"member": "Mo", "r²SCAN": 3.81, "HSE06": 3.93, "DD-RSH-CAM": 4.84}, {"member": "Ru", "r²SCAN": 4.17, "HSE06": 4.4, "DD-RSH-CAM": 5.23}, {"member": "Pd", "r²SCAN": 3.98, "HSE06": 4.2, "DD-RSH-CAM": 5.23}, {"member": "Cd", "note": "None is counted, though there may be one, in r²SCAN.", "HSE06": 6.17, "DD-RSH-CAM": 7.08}, {"member": "In", "note": "None was found in r²SCAN. It isn't settled in HSE06 and DD-RSH-CAM."}, {"member": "Sn", "note": "It is (+1/−1) in each method.", "r²SCAN": 1.61, "HSE06": 1.63, "DD-RSH-CAM": 2.07}, {"member": "Sb", "note": "It is (+2/0) in each method.", "r²SCAN": 3.09, "HSE06": 3.07, "DD-RSH-CAM": 3.43}, {"member": "Ba", "note": "None is counted, though there may be one, in r²SCAN.", "HSE06": 6.11, "DD-RSH-CAM": 6.66}, {"member": "La", "note": "It rests on a trapped carrier's orbital in r²SCAN.", "r²SCAN": 6.01, "HSE06": 6.67, "DD-RSH-CAM": 7.37}, {"member": "Ce", "r²SCAN": 3.0, "HSE06": 3.35, "DD-RSH-CAM": 4.04}, {"member": "Gd", "note": "It rests on a trapped carrier's orbital in r²SCAN. It isn't settled in HSE06. Its 4f electrons are held in the core.", "r²SCAN": 6.33, "DD-RSH-CAM": 7.71}, {"member": "Er", "note": "None was found in r²SCAN. It isn't settled in HSE06 and DD-RSH-CAM. Its 4f electrons are held in the core."}, {"member": "Hf", "note": "It isn't settled in r²SCAN.", "HSE06": 0.89, "DD-RSH-CAM": 1.47}, {"member": "Ta", "r²SCAN": 1.94, "HSE06": 1.98, "DD-RSH-CAM": 2.67}, {"member": "W", "r²SCAN": 3.14, "HSE06": 3.14, "DD-RSH-CAM": 3.96}, {"member": "Re", "r²SCAN": 2.55, "HSE06": 2.56, "DD-RSH-CAM": 3.16}, {"member": "Pb", "note": "It is (+1/−1) in HSE06 and DD-RSH-CAM.", "r²SCAN": 3.21, "HSE06": 3.15, "DD-RSH-CAM": 3.65}, {"member": "Bi", "r²SCAN": 4.48, "HSE06": 4.53, "DD-RSH-CAM": 5.09}], "agreement": {"margin": 0.05, "all methods": {"on_each_member's_sign": {"agree": 38, "disagree": 0}, "on_each_pair's_order": {"agree": 577, "disagree": 63, "too_close_to_tell": 31}}, "HSE06 against DD-RSH-CAM": {"on_each_member's_sign": {"agree": 35, "disagree": 0}, "on_each_pair's_order": {"agree": 525, "disagree": 47, "too_close_to_tell": 23}, "mean_difference": -0.769, "mean_absolute_difference_as_percent_of_the_mean_size": 14.9, "mean_absolute_difference_in_changes_between_members_as_percent_of_their_mean_size": 19.9}, "r²SCAN against DD-RSH-CAM": {"on_each_member's_sign": {"agree": 27, "disagree": 0}, "on_each_pair's_order": {"agree": 304, "disagree": 28, "too_close_to_tell": 19}, "mean_difference": -1.08, "mean_absolute_difference_as_percent_of_the_mean_size": 22.3, "mean_absolute_difference_in_changes_between_members_as_percent_of_their_mean_size": 33.8}}}, {"quantity": "the acceptor level, at which it turns negative, in eV above the valence-band top", "methods_and_checks": ["Each member is one guest atom in a supercell at one k-point, corrected for the cell's size, and usually by a larger cell in r²SCAN, which in narrow gaps has four. With VASP its structures were searched for in PBEsol and relaxed in r²SCAN, with rVV10 where that is named. The hybrids HSE06 and DD-RSH-CAM, in our DFT code, start mainly from those and from each other's, and r²SCAN's levels are set against HSE06's band edges, so the three aren't independent. Spin–orbit coupling is left out. Where an element has several sites, members may be on different ones. A value that isn't settled is left out, and the members' own records have further doubts. On 104 measured levels r²SCAN was 14% of the gap off on average, which passed our mark. It missed on 3d metals on a site and in Ge. On 105 measured levels HSE06 was 13% of the gap off on average, which passed our mark. It missed on 3d metals on a site, on interstitials and in Ge. On 98 measured levels DD-RSH-CAM was 16% of the gap off on average, which passed our mark. It missed on 3d metals on a site, on interstitials, in Ge, on single acceptors, on interstitial hydrogen and on 3d metals. The tests of the method as it's run here weren't blind: the calculation, and our rules for which values count, were refined after results on those cases had been seen, though nothing was fitted to them. In earlier blind tests against measurement, all three passed our mark on hydrogen and missed it on single donors, and r²SCAN passed it on 3d metals and missed it on single acceptors. A level in the gap is never negative, so the tally of signs says nothing here."], "members": [{"member": "Li", "note": "It isn't settled in r²SCAN.", "HSE06": 1.49, "DD-RSH-CAM": 3.13}, {"member": "Be", "note": "It rests on a trapped carrier's orbital in r²SCAN.", "r²SCAN": 2.33, "HSE06": 1.41, "DD-RSH-CAM": 3.12}, {"member": "B", "note": "It is (0/−2) in each method.", "r²SCAN": 6.88, "HSE06": 6.86, "DD-RSH-CAM": 8.35}, {"member": "C", "r²SCAN": 5.07, "HSE06": 4.98, "DD-RSH-CAM": 6.39}, {"member": "Na", "note": "It isn't settled in r²SCAN. In HSE06 and DD-RSH-CAM a state came from a start with a further trapped hole, which r²SCAN wasn't given.", "HSE06": 1.3, "DD-RSH-CAM": 3.02}, {"member": "Si", "note": "It is (+1/−1) in DD-RSH-CAM. None is counted, though there may be one, in r²SCAN. It isn't settled in HSE06.", "DD-RSH-CAM": 8.4}, {"member": "P", "note": "None is counted, though there may be one, in each method."}, {"member": "K", "note": "It isn't settled in r²SCAN.", "HSE06": 1.6, "DD-RSH-CAM": 3.23}, {"member": "Ca", "note": "It rests on a trapped carrier's orbital in r²SCAN.", "r²SCAN": 1.69, "HSE06": 0.81, "DD-RSH-CAM": 2.37}, {"member": "Sc", "note": "None was found in r²SCAN. It isn't settled in HSE06.", "DD-RSH-CAM": 8.86}, {"member": "Ti", "r²SCAN": 6.25, "HSE06": 6.19, "DD-RSH-CAM": 7.58}, {"member": "V", "r²SCAN": 5.13, "HSE06": 5.07, "DD-RSH-CAM": 6.39}, {"member": "Cr", "note": "It has no larger supercell.", "r²SCAN": 6.42, "HSE06": 6.04, "DD-RSH-CAM": 7.21}, {"member": "Mn", "note": "It isn't settled in DD-RSH-CAM.", "r²SCAN": 4.47, "HSE06": 4.15}, {"member": "Fe", "r²SCAN": 4.62, "HSE06": 4.29, "DD-RSH-CAM": 6.09}, {"member": "Ni", "r²SCAN": 3.09, "HSE06": 2.59, "DD-RSH-CAM": 3.35}, {"member": "Cu", "r²SCAN": 3.46, "HSE06": 2.9, "DD-RSH-CAM": 3.79}, {"member": "Zn", "note": "It is (+1/−1) in DD-RSH-CAM. It rests on a trapped carrier's orbital in r²SCAN.", "r²SCAN": 2.46, "HSE06": 1.4, "DD-RSH-CAM": 2.31}, {"member": "Ga", "note": "It is (0/−2) in r²SCAN and DD-RSH-CAM. It isn't settled in HSE06.", "r²SCAN": 7.07, "DD-RSH-CAM": 8.65}, {"member": "Ge", "note": "It is (+1/−1) in each method.", "r²SCAN": 5.46, "HSE06": 5.49, "DD-RSH-CAM": 7.16}, {"member": "As", "note": "It is (0/−2) in each method.", "r²SCAN": 6.12, "HSE06": 6.03, "DD-RSH-CAM": 7.36}, {"member": "Sr", "note": "It rests on a trapped carrier's orbital in r²SCAN.", "r²SCAN": 1.87, "HSE06": 1.02, "DD-RSH-CAM": 2.55}, {"member": "Y", "note": "None was found in r²SCAN. It isn't settled in HSE06.", "DD-RSH-CAM": 8.95}, {"member": "Zr", "r²SCAN": 6.68, "HSE06": 6.69, "DD-RSH-CAM": 8.19}, {"member": "Nb", "r²SCAN": 5.75, "HSE06": 5.74, "DD-RSH-CAM": 7.13}, {"member": "Mo", "r²SCAN": 6.56, "HSE06": 6.43, "DD-RSH-CAM": 8.01}, {"member": "Ru", "r²SCAN": 4.53, "HSE06": 4.42, "DD-RSH-CAM": 5.78}, {"member": "Pd", "r²SCAN": 3.97, "HSE06": 3.76, "DD-RSH-CAM": 4.62}, {"member": "Cd", "note": "It rests on a trapped carrier's orbital in r²SCAN.", "r²SCAN": 2.3, "HSE06": 1.58, "DD-RSH-CAM": 2.54}, {"member": "In", "note": "It is (0/−2) in r²SCAN and DD-RSH-CAM. It isn't settled in HSE06.", "r²SCAN": 6.75, "DD-RSH-CAM": 8.29}, {"member": "Sn", "note": "It is (+1/−1) in each method.", "r²SCAN": 5.57, "HSE06": 5.55, "DD-RSH-CAM": 7.16}, {"member": "Sb", "note": "It is (0/−2) in each method.", "r²SCAN": 6.23, "HSE06": 6.1, "DD-RSH-CAM": 7.48}, {"member": "Ba", "note": "It rests on a trapped carrier's orbital in r²SCAN.", "r²SCAN": 2.27, "HSE06": 1.59, "DD-RSH-CAM": 2.96}, {"member": "La", "note": "None is counted, though there may be one, in r²SCAN. It isn't settled in HSE06 and DD-RSH-CAM."}, {"member": "Ce", "r²SCAN": 7.17, "HSE06": 7.09, "DD-RSH-CAM": 8.52}, {"member": "Gd", "note": "None was found in r²SCAN. It isn't settled in HSE06. Its 4f electrons are held in the core.", "DD-RSH-CAM": 8.67}, {"member": "Er", "note": "None was found in r²SCAN. It isn't settled in HSE06. Its 4f electrons are held in the core.", "DD-RSH-CAM": 9.05}, {"member": "Hf", "note": "None is counted, though there may be one, in r²SCAN.", "HSE06": 6.96, "DD-RSH-CAM": 8.46}, {"member": "Ta", "r²SCAN": 6.18, "HSE06": 6.18, "DD-RSH-CAM": 7.62}, {"member": "W", "r²SCAN": 6.69, "HSE06": 6.69, "DD-RSH-CAM": 8.3}, {"member": "Re", "r²SCAN": 5.76, "HSE06": 5.81, "DD-RSH-CAM": 7.31}, {"member": "Pb", "note": "It is (+1/−1) in HSE06 and DD-RSH-CAM.", "r²SCAN": 4.05, "HSE06": 4.03, "DD-RSH-CAM": 5.59}, {"member": "Bi", "note": "It is (0/−2) in HSE06 and DD-RSH-CAM.", "r²SCAN": 6.32, "HSE06": 6.18, "DD-RSH-CAM": 7.59}], "agreement": {"margin": 0.05, "all methods": {"on_each_member's_sign": {"agree": 36, "disagree": 0}, "on_each_pair's_order": {"agree": 575, "disagree": 20, "too_close_to_tell": 21}}, "HSE06 against DD-RSH-CAM": {"on_each_member's_sign": {"agree": 33, "disagree": 0}, "on_each_pair's_order": {"agree": 498, "disagree": 11, "too_close_to_tell": 19}, "mean_difference": -1.41, "mean_absolute_difference_as_percent_of_the_mean_size": 24.3, "mean_absolute_difference_in_changes_between_members_as_percent_of_their_mean_size": 11.4}, "r²SCAN against DD-RSH-CAM": {"on_each_member's_sign": {"agree": 31, "disagree": 0}, "on_each_pair's_order": {"agree": 434, "disagree": 12, "too_close_to_tell": 19}, "mean_difference": -1.13, "mean_absolute_difference_as_percent_of_the_mean_size": 18.6, "mean_absolute_difference_in_changes_between_members_as_percent_of_their_mean_size": 22.1}}}, {"quantity": "formation energy from the elements at 0 K, with the Fermi level in mid-gap, in eV", "methods_and_checks": ["The guest comes from its element at 0 K, and any atom that it replaces returns to its own, so no compound limits their chemical potentials. The Fermi level is in the middle of HSE06's gap, and each method has its own lowest charge there. The elements have r²SCAN's structures and magnetic orders in each method, but for weak moments and moves worth under 0.05 eV, and any change that r²SCAN found in a larger supercell is added in each. Unless it's noted otherwise, the r²SCAN and rev-vdW-DF2 values are VASP's, shifted by our DFT code's difference from it on single points in r²SCAN. The HSE06 value comes from the same code and supercells as its levels, with no dispersion forces. The rev-vdW-DF2 value comes from single points in VASP on r²SCAN's structures and spins, at each charge within 0.5 eV of the lowest in r²SCAN. HSE06's and rev-vdW-DF2's formation energies haven't been checked against measurements."], "members": [{"member": "Li", "r²SCAN": 4.56, "HSE06": 4.43, "rev-vdW-DF2": 4.35}, {"member": "Be", "r²SCAN": 3.24, "HSE06": 3.18, "rev-vdW-DF2": 2.88}, {"member": "B", "r²SCAN": 4.5, "HSE06": 4.32, "rev-vdW-DF2": 4.29}, {"member": "C", "note": "The shift of VASP's values is 0.31 eV downwards.", "r²SCAN": 9.59, "HSE06": 9.24, "rev-vdW-DF2": 9.22}, {"member": "Na", "note": "In HSE06 and DD-RSH-CAM a state came from a start with a further trapped hole, which r²SCAN wasn't given.", "r²SCAN": 5.72, "HSE06": 5.7, "rev-vdW-DF2": 5.71}, {"member": "Si", "r²SCAN": 1.26, "HSE06": 1.16, "rev-vdW-DF2": 1.14}, {"member": "P", "r²SCAN": 5.12, "HSE06": 4.87, "rev-vdW-DF2": 4.85}, {"member": "K", "r²SCAN": 8.34, "HSE06": 8.37, "rev-vdW-DF2": 8.1}, {"member": "Ca", "r²SCAN": 2.61, "HSE06": 2.66, "rev-vdW-DF2": 2.49}, {"member": "Sc", "r²SCAN": -0.57, "rev-vdW-DF2": -0.47}, {"member": "Ti", "note": "HSE06's value rests on elemental Ti, and a hybrid is poorly suited to a metal with partly filled d bands.", "r²SCAN": 0.29, "HSE06": 0.2, "rev-vdW-DF2": 0.44}, {"member": "V", "note": "HSE06's value rests on elemental V, and a hybrid is poorly suited to a metal with partly filled d bands.", "r²SCAN": 1.96, "HSE06": 1.1, "rev-vdW-DF2": 2.61}, {"member": "Cr", "note": "HSE06's value rests on elemental Cr, and a hybrid is poorly suited to a magnetic metal. It has no larger supercell.", "r²SCAN": 2.16, "HSE06": 1.9, "rev-vdW-DF2": 2.76}, {"member": "Mn", "note": "The charge in mid-gap is 0 in r²SCAN, 0 in HSE06, +1 in rev-vdW-DF2. HSE06's value rests on elemental Mn, and a hybrid is poorly suited to a magnetic metal.", "r²SCAN": 3.33, "HSE06": 2.96, "rev-vdW-DF2": 3.83}, {"member": "Fe", "note": "HSE06's value rests on elemental Fe, and a hybrid is poorly suited to a magnetic metal.", "r²SCAN": 4.52, "HSE06": 3.81, "rev-vdW-DF2": 5.17}, {"member": "Cu", "r²SCAN": 6.79, "HSE06": 6.41, "rev-vdW-DF2": 6.91}, {"member": "Zn", "r²SCAN": 4.74, "HSE06": 4.64, "rev-vdW-DF2": 4.78}, {"member": "Ga", "r²SCAN": 3.16, "rev-vdW-DF2": 3.2}, {"member": "Ge", "r²SCAN": 4.28, "HSE06": 4.19, "rev-vdW-DF2": 4.26}, {"member": "As", "note": "The charge in mid-gap is 0 in r²SCAN, +2 in HSE06, 0 in rev-vdW-DF2.", "r²SCAN": 7.52, "HSE06": 7.25, "rev-vdW-DF2": 6.79}, {"member": "Sr", "r²SCAN": 4.64, "HSE06": 4.6, "rev-vdW-DF2": 4.53}, {"member": "Y", "r²SCAN": 0.83, "rev-vdW-DF2": 0.94}, {"member": "Zr", "note": "HSE06's value rests on elemental Zr, and a hybrid is poorly suited to a metal with partly filled d bands.", "r²SCAN": 0.32, "HSE06": 0.24, "rev-vdW-DF2": 0.53}, {"member": "Nb", "note": "The charge in mid-gap is +1 in r²SCAN, +1 in HSE06, +2 in rev-vdW-DF2. HSE06's value rests on elemental Nb, and a hybrid is poorly suited to a metal with partly filled d bands.", "r²SCAN": 3.12, "HSE06": 2.91, "rev-vdW-DF2": 3.36}, {"member": "Mo", "note": "The charge in mid-gap is 0 in r²SCAN, 0 in HSE06, +1 in rev-vdW-DF2. HSE06's value rests on elemental Mo, and a hybrid is poorly suited to a metal with partly filled d bands.", "r²SCAN": 4.79, "HSE06": 4.47, "rev-vdW-DF2": 5.29}, {"member": "Ru", "note": "HSE06's value rests on elemental Ru, and a hybrid is poorly suited to a metal with partly filled d bands.", "r²SCAN": 6.51, "HSE06": 5.86, "rev-vdW-DF2": 6.72}, {"member": "Pd", "note": "HSE06's value rests on elemental Pd, and a hybrid is poorly suited to a metal with partly filled d bands.", "r²SCAN": 7.82, "HSE06": 7.64, "rev-vdW-DF2": 7.76}, {"member": "Cd", "r²SCAN": 6.4, "HSE06": 6.46, "rev-vdW-DF2": 6.48}, {"member": "In", "r²SCAN": 4.68, "rev-vdW-DF2": 4.92}, {"member": "Sn", "r²SCAN": 4.99, "HSE06": 5.06, "rev-vdW-DF2": 5.07}, {"member": "Sb", "r²SCAN": 7.1, "HSE06": 7.14, "rev-vdW-DF2": 7.28}, {"member": "Ba", "r²SCAN": 7.19, "HSE06": 7.09, "rev-vdW-DF2": 6.94}, {"member": "La", "note": "HSE06's value rests on elemental La, and a hybrid is poorly suited to a metal with partly filled d bands.", "r²SCAN": 3.24, "HSE06": 3.14, "rev-vdW-DF2": 3.3}, {"member": "Ce", "note": "HSE06's value rests on elemental Ce, and a hybrid is poorly suited to a metal with partly filled d bands.", "r²SCAN": 2.21, "HSE06": 1.7, "rev-vdW-DF2": 2.4}, {"member": "Gd", "note": "The shift of VASP's values is 0.34 eV upwards. The 4f electrons of Gd are held in the core, in the metal too, which may move all these values alike by some tenths of an eV. Its 4f electrons are held in the core.", "r²SCAN": 1.68, "rev-vdW-DF2": 1.88}, {"member": "Er", "note": "The shift of VASP's values is 0.46 eV upwards. The 4f electrons of Er are held in the core, in the metal too, which may move all these values alike by some tenths of an eV. Its 4f electrons are held in the core.", "r²SCAN": 0.85, "rev-vdW-DF2": 1.1}, {"member": "Hf", "note": "HSE06's value rests on elemental Hf, and a hybrid is poorly suited to a metal with partly filled d bands. The shift of VASP's values is 0.25 eV upwards.", "r²SCAN": -0.04, "HSE06": -0.01, "rev-vdW-DF2": 0.28}, {"member": "Ta", "note": "HSE06's value rests on elemental Ta, and a hybrid is poorly suited to a metal with partly filled d bands. The shift of VASP's values is 0.23 eV downwards.", "r²SCAN": 2.44, "HSE06": 2.46, "rev-vdW-DF2": 2.62}, {"member": "W", "note": "HSE06's value rests on elemental W, and a hybrid is poorly suited to a metal with partly filled d bands. The shift of VASP's values is 0.24 eV downwards.", "r²SCAN": 5.53, "HSE06": 5.41, "rev-vdW-DF2": 5.75}, {"member": "Re", "note": "HSE06's value rests on elemental Re, and a hybrid is poorly suited to a metal with partly filled d bands. The shift of VASP's values is 0.32 eV downwards.", "r²SCAN": 6.14, "HSE06": 5.87, "rev-vdW-DF2": 6.53}, {"member": "Pb", "r²SCAN": 8.31, "HSE06": 8.49, "rev-vdW-DF2": 8.3}, {"member": "Bi", "r²SCAN": 8.38, "HSE06": 8.43, "rev-vdW-DF2": 8.07}], "agreement": {"margin": 0.1, "all methods": {"on_each_member's_sign": {"agree": 41, "disagree": 0, "too_close_to_tell": 1}, "on_each_pair's_order": {"agree": 803, "disagree": 24, "too_close_to_tell": 34}}, "rev-vdW-DF2 against r²SCAN": {"on_each_member's_sign": {"agree": 41, "disagree": 0, "too_close_to_tell": 1}, "on_each_pair's_order": {"agree": 811, "disagree": 16, "too_close_to_tell": 34}, "mean_difference": 0.074, "mean_absolute_difference_as_percent_of_the_mean_size": 5.5, "mean_absolute_difference_in_changes_between_members_as_percent_of_their_mean_size": 10.8}, "HSE06 against r²SCAN": {"on_each_member's_sign": {"agree": 35, "disagree": 0, "too_close_to_tell": 1}, "on_each_pair's_order": {"agree": 606, "disagree": 4, "too_close_to_tell": 20}, "mean_difference": -0.174, "mean_absolute_difference_as_percent_of_the_mean_size": 4.3, "mean_absolute_difference_in_changes_between_members_as_percent_of_their_mean_size": 8.6}}}, {"quantity": "its charge with the Fermi level in mid-gap", "methods_and_checks": ["Each member is one guest atom in a supercell at one k-point, corrected for the cell's size, and usually by a larger cell in r²SCAN, which in narrow gaps has four. With VASP its structures were searched for in PBEsol and relaxed in r²SCAN, with rVV10 where that is named. The hybrids HSE06 and DD-RSH-CAM, in our DFT code, start mainly from those and from each other's, and r²SCAN's levels are set against HSE06's band edges, so the three aren't independent. Spin–orbit coupling is left out. Where an element has several sites, members may be on different ones. A value that isn't settled is left out, and the members' own records have further doubts. On 104 measured levels r²SCAN was 14% of the gap off on average, which passed our mark. It missed on 3d metals on a site and in Ge. On 105 measured levels HSE06 was 13% of the gap off on average, which passed our mark. It missed on 3d metals on a site, on interstitials and in Ge. On 98 measured levels DD-RSH-CAM was 16% of the gap off on average, which passed our mark. It missed on 3d metals on a site, on interstitials, in Ge, on single acceptors, on interstitial hydrogen and on 3d metals. The tests of the method as it's run here weren't blind: the calculation, and our rules for which values count, were refined after results on those cases had been seen, though nothing was fitted to them. In earlier blind tests against measurement, all three passed our mark on hydrogen and missed it on single donors, and r²SCAN passed it on 3d metals and missed it on single acceptors. In the tallies, a charge of 0 or two equal charges count as too close to tell."], "members": [{"member": "Li", "r²SCAN": -2.0, "HSE06": -2.0, "DD-RSH-CAM": -2.0}, {"member": "Be", "r²SCAN": -1.0, "HSE06": -1.0, "DD-RSH-CAM": -1.0}, {"member": "B", "r²SCAN": 0.0, "HSE06": 0.0, "DD-RSH-CAM": 0.0}, {"member": "C", "r²SCAN": 1.0, "HSE06": 1.0, "DD-RSH-CAM": 1.0}, {"member": "Na", "note": "In HSE06 and DD-RSH-CAM a state came from a start with a further trapped hole, which r²SCAN wasn't given.", "r²SCAN": -2.0, "HSE06": -2.0, "DD-RSH-CAM": -2.0}, {"member": "Si", "r²SCAN": 1.0, "HSE06": 1.0, "DD-RSH-CAM": 1.0}, {"member": "P", "r²SCAN": 2.0, "HSE06": 2.0, "DD-RSH-CAM": 2.0}, {"member": "K", "r²SCAN": -2.0, "HSE06": -2.0, "DD-RSH-CAM": -2.0}, {"member": "Ca", "r²SCAN": -1.0, "HSE06": -1.0, "DD-RSH-CAM": -1.0}, {"member": "Sc", "r²SCAN": 0.0, "DD-RSH-CAM": 0.0}, {"member": "Ti", "r²SCAN": 1.0, "HSE06": 1.0, "DD-RSH-CAM": 1.0}, {"member": "V", "r²SCAN": 0.0, "HSE06": 0.0, "DD-RSH-CAM": 0.0}, {"member": "Cr", "note": "It has no larger supercell.", "r²SCAN": 0.0, "HSE06": 0.0, "DD-RSH-CAM": 0.0}, {"member": "Mn", "r²SCAN": 0.0, "HSE06": 0.0}, {"member": "Fe", "r²SCAN": 0.0, "HSE06": 0.0, "DD-RSH-CAM": 0.0}, {"member": "Cu", "r²SCAN": -1.0, "HSE06": -1.0, "DD-RSH-CAM": -1.0}, {"member": "Zn", "r²SCAN": -1.0, "HSE06": -1.0, "DD-RSH-CAM": -1.0}, {"member": "Ga", "r²SCAN": 0.0, "DD-RSH-CAM": 0.0}, {"member": "Ge", "r²SCAN": 1.0, "HSE06": 1.0, "DD-RSH-CAM": 1.0}, {"member": "As", "r²SCAN": 0.0, "HSE06": 2.0, "DD-RSH-CAM": 2.0}, {"member": "Sr", "r²SCAN": -1.0, "HSE06": -1.0, "DD-RSH-CAM": -1.0}, {"member": "Y", "r²SCAN": 0.0, "DD-RSH-CAM": 0.0}, {"member": "Zr", "r²SCAN": 1.0, "HSE06": 1.0, "DD-RSH-CAM": 1.0}, {"member": "Nb", "r²SCAN": 1.0, "HSE06": 1.0, "DD-RSH-CAM": 1.0}, {"member": "Mo", "r²SCAN": 0.0, "HSE06": 0.0, "DD-RSH-CAM": 0.0}, {"member": "Ru", "r²SCAN": 0.0, "HSE06": 0.0, "DD-RSH-CAM": 0.0}, {"member": "Pd", "r²SCAN": 0.0, "HSE06": 0.0, "DD-RSH-CAM": 0.0}, {"member": "Cd", "r²SCAN": -1.0, "HSE06": -1.0, "DD-RSH-CAM": -1.0}, {"member": "In", "r²SCAN": 0.0, "DD-RSH-CAM": 0.0}, {"member": "Sn", "r²SCAN": 1.0, "HSE06": 1.0, "DD-RSH-CAM": 1.0}, {"member": "Sb", "r²SCAN": 2.0, "HSE06": 2.0, "DD-RSH-CAM": 2.0}, {"member": "Ba", "r²SCAN": -1.0, "HSE06": -1.0, "DD-RSH-CAM": -1.0}, {"member": "La", "r²SCAN": 0.0, "HSE06": 0.0, "DD-RSH-CAM": 0.0}, {"member": "Ce", "r²SCAN": 1.0, "HSE06": 1.0, "DD-RSH-CAM": 1.0}, {"member": "Gd", "note": "Its 4f electrons are held in the core.", "r²SCAN": 0.0, "DD-RSH-CAM": 0.0}, {"member": "Er", "note": "Its 4f electrons are held in the core.", "r²SCAN": 0.0, "DD-RSH-CAM": 0.0}, {"member": "Hf", "r²SCAN": 1.0, "HSE06": 1.0, "DD-RSH-CAM": 1.0}, {"member": "Ta", "r²SCAN": 2.0, "HSE06": 2.0, "DD-RSH-CAM": 2.0}, {"member": "W", "r²SCAN": 1.0, "HSE06": 1.0, "DD-RSH-CAM": 1.0}, {"member": "Re", "r²SCAN": 1.0, "HSE06": 1.0, "DD-RSH-CAM": 1.0}, {"member": "Pb", "r²SCAN": 1.0, "HSE06": 1.0, "DD-RSH-CAM": 1.0}, {"member": "Bi", "r²SCAN": 0.0, "HSE06": 0.0, "DD-RSH-CAM": 0.0}], "agreement": {"all methods": {"on_each_member's_sign": {"agree": 25, "disagree": 0, "too_close_to_tell": 17}, "on_each_pair's_order": {"agree": 617, "disagree": 12, "too_close_to_tell": 226}}, "DD-RSH-CAM against r²SCAN": {"on_each_member's_sign": {"agree": 25, "disagree": 0, "too_close_to_tell": 16}, "on_each_pair's_order": {"agree": 592, "disagree": 12, "too_close_to_tell": 216}, "mean_difference": 0.0488, "mean_absolute_difference_as_percent_of_the_mean_size": 6.5, "mean_absolute_difference_in_changes_between_members_as_percent_of_their_mean_size": 8.6}, "HSE06 against r²SCAN": {"on_each_member's_sign": {"agree": 25, "disagree": 0, "too_close_to_tell": 11}, "on_each_pair's_order": {"agree": 467, "disagree": 12, "too_close_to_tell": 151}, "mean_difference": 0.0556, "mean_absolute_difference_as_percent_of_the_mean_size": 6.5, "mean_absolute_difference_in_changes_between_members_as_percent_of_their_mean_size": 9.1}}}, {"quantity": "the distance from the guest to its nearest atom at that charge, in Å", "methods_and_checks": ["It is VASP's, in the first supercell, after a search in PBEsol, and wasn't checked against measurement. Each functional relaxes from the last one's structure, and stops once it's predicted to gain under 8 meV more (16 in r²SCAN, after its first step), so distances may be a few hundredths of an Å off its own minimum, or still the last one's."], "members": [{"member": "Li", "r²SCAN": 2.06}, {"member": "Be", "r²SCAN": 1.88}, {"member": "B", "r²SCAN": 1.39}, {"member": "C", "r²SCAN": 1.28}, {"member": "Na", "note": "In HSE06 and DD-RSH-CAM a state came from a start with a further trapped hole, which r²SCAN wasn't given.", "r²SCAN": 2.17}, {"member": "Si", "r²SCAN": 1.82}, {"member": "P", "r²SCAN": 1.74}, {"member": "K", "r²SCAN": 2.33}, {"member": "Ca", "r²SCAN": 2.21}, {"member": "Sc", "r²SCAN": 2.06}, {"member": "Ti", "r²SCAN": 1.95}, {"member": "V", "r²SCAN": 2.0}, {"member": "Cr", "note": "It has no larger supercell.", "r²SCAN": 1.99}, {"member": "Mn", "r²SCAN": 1.94}, {"member": "Fe", "r²SCAN": 2.01}, {"member": "Cu", "r²SCAN": 2.0}, {"member": "Zn", "r²SCAN": 2.07}, {"member": "Ga", "r²SCAN": 1.99}, {"member": "Ge", "r²SCAN": 1.91}, {"member": "As", "r²SCAN": 2.1}, {"member": "Sr", "r²SCAN": 2.29}, {"member": "Y", "r²SCAN": 2.18}, {"member": "Zr", "r²SCAN": 2.06}, {"member": "Nb", "r²SCAN": 2.03}, {"member": "Mo", "r²SCAN": 2.1}, {"member": "Ru", "r²SCAN": 2.05}, {"member": "Pd", "r²SCAN": 2.03}, {"member": "Cd", "r²SCAN": 2.2}, {"member": "In", "r²SCAN": 2.12}, {"member": "Sn", "r²SCAN": 2.04}, {"member": "Sb", "r²SCAN": 1.96}, {"member": "Ba", "r²SCAN": 2.41}, {"member": "La", "r²SCAN": 2.29}, {"member": "Ce", "r²SCAN": 2.19}, {"member": "Gd", "note": "Its 4f electrons are held in the core.", "r²SCAN": 2.21}, {"member": "Er", "note": "Its 4f electrons are held in the core.", "r²SCAN": 2.15}, {"member": "Hf", "r²SCAN": 2.04}, {"member": "Ta", "r²SCAN": 1.98}, {"member": "W", "r²SCAN": 2.02}, {"member": "Re", "r²SCAN": 2.03}, {"member": "Pb", "r²SCAN": 2.11}, {"member": "Bi", "r²SCAN": 2.26}]}]}